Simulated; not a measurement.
{"material": "amorphous Zn₆₀Al₄₀ oxide", "nominal_atomic_percent": {"Al": 18.18, "O": 54.55, "Zn": 27.27}, "how_its_cells_were_made": "The learned potential PET-MAD-S 1.6 cooled 6 melts of about 99 atoms (starting temperature 2900 to 3300 K) at 66 to 190 K/ps, with its pressure corrected to DFT's, to 45% of their starting temperature, and then to 300 K in a few ps. VASP, in r²SCAN+rVV10 without spin, then relaxed each glass's atoms and volume at 0 K. Springs kept the hot anions from pairing. So fast a quench leaves more disorder than a real glass has, and the composition may really crystallise or unmix.", "cell": "Number 2 of 6. One cell's values scatter about the glass's.", "atoms_in_the_cell": {"Al": 18, "O": 54, "Zn": 27}, "structure": {"method": "A learned potential's quench, last relaxed in r²SCAN+rVV10 by our DFT code.", "cubic_cell_side_angstrom": 10.447, "positions_angstrom": {"Al": [[10.19, 1.37, 9.51], [8.68, 0.7, 6.71], [2.19, 2.12, 0.06], [2.01, 7.44, 0.72], [2.06, 7.02, 4.02], [0.17, 9.84, 4.32], [5.61, 3.52, 8.22], [0.83, 3.75, 7.92], [5.01, 8.61, 7.24], [7.76, 2.5, 4.26], [3.22, 10.41, 0.95], [8.57, 8.48, 2.87], [7.77, 2.31, 1.26], [9.91, 7.24, 5.61], [9.94, 5.97, 9.69], [4.94, 4.05, 3.93], [7.46, 6.33, 7.77], [6.29, 9.9, 1.29]], "O": [[6.26, 6.65, 0.79], [1.05, 6.73, 9.86], [2.23, 4.86, 7.93], [7.49, 1.34, 5.59], [10.09, 0.12, 5.88], [6.97, 4.67, 7.95], [5.64, 8.37, 5.57], [9.13, 8.54, 4.65], [8.24, 6.57, 3.17], [1.58, 6.73, 2.3], [9.27, 7.97, 1.27], [0.63, 3.6, 2.87], [1.23, 2.34, 8.92], [6.59, 2.19, 8.82], [5.71, 5.25, 4.91], [6.82, 9.44, 10.17], [8.0, 9.67, 7.4], [8.61, 2.06, 2.79], [4.6, 9.62, 1.64], [4.72, 0.48, 4.33], [5.21, 10.34, 7.51], [1.18, 0.9, 4.03], [9.92, 4.6, 8.59], [9.02, 2.43, 0.01], [5.97, 7.31, 8.04], [8.58, 3.9, 4.89], [10.04, 10.06, 9.52], [3.3, 0.88, 9.85], [6.1, 2.79, 3.74], [8.63, 6.97, 8.99], [3.85, 7.52, 3.5], [2.78, 6.05, 5.44], [3.41, 3.25, 4.39], [7.0, 3.85, 1.19], [0.73, 1.34, 0.74], [0.31, 6.17, 4.52], [3.33, 8.15, 7.37], [6.43, 1.19, 1.3], [2.06, 3.82, 0.54], [0.38, 7.79, 7.03], [1.98, 9.17, 0.89], [9.81, 9.92, 2.74], [4.34, 4.68, 2.36], [6.94, 9.12, 2.74], [8.28, 6.7, 6.25], [2.52, 0.62, 6.47], [9.35, 1.79, 7.9], [3.57, 6.75, 0.24], [1.43, 8.6, 4.63], [4.52, 2.78, 7.02], [0.96, 3.43, 6.18], [3.22, 1.62, 1.8], [9.51, 5.29, 0.82], [4.68, 4.46, 9.44]], "Zn": [[0.04, 9.59, 0.9], [0.87, 1.56, 6.03], [6.68, 0.28, 8.8], [4.59, 6.74, 5.19], [7.65, 5.54, 1.64], [4.62, 6.7, 1.95], [9.61, 8.75, 8.26], [2.05, 6.68, 7.29], [2.99, 4.06, 6.14], [7.52, 8.67, 5.77], [5.04, 1.51, 2.64], [7.6, 5.53, 4.71], [2.98, 1.22, 4.47], [2.54, 3.65, 2.54], [2.02, 9.22, 6.42], [5.53, 1.24, 5.96], [2.73, 5.15, 9.79], [3.61, 1.05, 7.98], [5.02, 9.12, 3.68], [5.21, 4.06, 0.76], [8.29, 3.3, 8.68], [10.16, 6.28, 2.43], [0.01, 3.63, 0.99], [0.01, 4.19, 4.6], [7.74, 7.84, 0.09], [0.06, 1.58, 2.62], [5.17, 6.52, 9.6]]}}, "density": {"method": "The volume that VASP's r²SCAN+rVV10 gave after the learned potential's quench.", "known_error": "It was 4% from the measured density (root mean square) in 45 oxide glasses and dense films.", "g_per_cm3": 4.54}, "thermal_conductivity": {"method": "Calculated by the harmonic theory of Allen and Feldman, in r²SCAN+rVV10 without spin, by our plane-wave PAW DFT code. That relaxed the cell's atoms again at its volume, to 0.003 eV/Å, and found its force constants by perturbation theory, at 500 eV and Γ. They were interpolated to 4×4×4 wavevectors, with the long-ranged forces of the Born charges. A mode's diffusivity sums its couplings to the others by the heat flux, and we gave that sum's delta function a Gaussian's standard deviation of 1.2 meV, which is four spacings of the lower half of the modes. The modes have Bose–Einstein statistics, and the structure is frozen at every temperature. Anharmonicity, the long free paths of sound waves, any electrons' heat and a film's interfaces are left out.", "known_error": "It usually reads low, and it failed its check on films. For about 55 bulk oxide glasses at room temperature, it gave a median 0.8 of the measured value, and 0.65 to 1.1 for eight in ten. About a quarter of those were measured as diffusivities, which we multiplied by our own heat capacities. For 19 oxide and nitride films the median was 0.8 too, but that range was 0.5 to 1.6, and it predicted the changes between one laboratory's films no better than assuming none. In–Zn and In–Ga–Zn oxides read 0.45 to 0.75, and no oxide of Hf or Zr could be checked. Other temperatures are nearly unchecked, and the cold values can be much lower still, as Si₃N₄'s was at 100 K.", "cautions": ["Some of these results are doubtful; see the notes after them."], "at_300_k_w_per_m_k": 0.853, "along_x_y_and_z_at_300_k_w_per_m_k": [0.922, 0.83, 0.806], "by_temperature_w_per_m_k": {"100 K": 0.442, "150 K": 0.601, "200 K": 0.714, "250 K": 0.795, "300 K": 0.853, "400 K": 0.926, "500 K": 0.967, "600 K": 0.993}, "notes_on_the_results": {"cautions": ["In this cell, the Bragg reflections are near or over our limit for a glass, so there may be some crystalline order."]}}, "dielectric_response": {"method": "Perturbation theory in r²SCAN+rVV10 by our DFT code, on a shifted 2×2×2 mesh, with the ions' part from the harmonic modes at Γ. One soft mode can dominate that part in a cell.", "known_error": "These weren't themselves checked against measurements. In 356 oxide cells both constants were a median 2% above those of a method in VASP, whose static constant erred by about 25% against measured oxides. That one was 1.6 to 1.8 times too high for five of nine films with much La or Zr, and only 0.4 to 0.6 of the four highest measured constants, those of Nb₂O₅, SrTa₂O₆, LaLuO₃ and a bismuth borate.", "electronic_dielectric_constant": 3.4, "static_dielectric_constant": 10.9, "mean_born_charges_e": {"Al": 2.69, "O": -1.94, "Zn": 2.09}}, "notes_on_the_results": {"remarks": ["1 of the 6 melts showed Bragg peaks at first, and ended amorphous only when cooled again, faster."]}, "run_times": ["r²SCAN+rVV10 relaxation, perturbation theory with a field and Allen–Feldman sums in our DFT code (99 atoms): 405 s on 16 vCPUs (AMD EPYC)."]}